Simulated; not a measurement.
{"formula": "Bi4Cu3V2O14", "space_group": "P-1", "property": "Bader charges", "method": {"name": "r²SCAN+U (U = 3 eV on Cu and 1 eV on V), with Bader's analysis of the density", "program": "our DFT code", "known_error": "In our tests on over 100 crystals, our DFT code's and VASP's mean charges of an element differed by 0.01 e in the median, and by about 0.3 e at most, in perchlorates, where our DFT code's match a calculation with all the electrons."}, "notes": ["Sites are numbered by element in the order of the structure's list, and are given only where an element's atoms differ by 0.05 e or more.", "A Bader charge is not an oxidation state: in a salt it's usually smaller, and in an alloy it also counts how the atoms share the space.", "Our own script averages the atoms' charges, and gives any maximum of the density on a bond between two like atoms of a non-metal or metalloid to those atoms.", "The values leave out spin–orbit coupling.", "The remaining notes are on the crystal's structure and ground state.", "In our tests on ten oxides and oxychlorides of divalent Cu, the gap in r²SCAN with a U missed measured ones by 0.4 eV on average, and was from 1.0 too narrow to 0.4 too wide.", "r²SCAN+U can choose the wrong magnetic order, or give one to a crystal that really has none.", "Where Cu is beyond divalent, the gap and the moments can be false: r²SCAN with a U gave both to LaCuO₃, whose films are paramagnetic metals (Wang et al., arXiv:2504.07369, 2025)."], "caution": "The crystal's structure or ground state is in some doubt; see the notes after the results.", "values": {"mean_charges_e": {"Bi": 2.0, "Cu": 1.2, "V": 2.26, "O": -1.15}, "charges_of_unlike_sites_e": {"O1": -1.11, "O2": -1.12, "O3": -1.19, "O4": -1.22, "O5": -1.18, "O6": -1.16, "O7": -1.09}, "mean_basin_volumes_Å3": {"Bi": 18.6, "Cu": 10.3, "V": 7.5, "O": 13.5}}, "structure": {"cell": {"a": 5.315, "b": 8.095, "c": 7.97, "alpha": 105.33, "beta": 109.78, "gamma": 90.07}, "sites": [["Bi", "2i", 0.0922, 0.7001, 0.2032], ["Bi", "2i", 0.4096, 0.6368, 0.8439], ["Cu", "1a", 0, 0, 0], ["Cu", "2i", 0.4195, 0.0223, 0.7794], ["V", "2i", 0.1694, 0.2466, 0.4272], ["O", "2i", 0.1442, 0.8435, 0.6112], ["O", "2i", 0.1212, 0.4053, 0.318], ["O", "2i", 0.2194, 0.1435, 0.9282], ["O", "2i", 0.2461, 0.4951, -0.0014], ["O", "2i", 0.2646, 0.8309, 0.0427], ["O", "2i", 0.3269, 0.3282, 0.6652], ["O", "2i", 0.3416, 0.0917, 0.339]], "relaxed_in": "r²SCAN+U (U = 3 eV on Cu and 1 eV on V)", "starting_structure": "a calculated one from the Alexandria database"}, "ground_state": {"method": "r²SCAN+U", "program": "our DFT code", "energy_above_hull_meV_per_atom": 0, "magnetic_order": "antiferromagnetic"}, "notes_on_the_results": {"notes": ["The remaining notes are on the crystal's structure and ground state.", "The crystal's relaxation moved far from the starting structure."]}, "run_times": {"this_property": ["Our DFT code, r²SCAN+U single point with Bader charges (46 atoms, 64 k-points, spin-polarised): 1.8 min on 16 vCPUs (AMD EPYC)."]}}